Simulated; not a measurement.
{"formula": "Cs3Eu(AsO4)2", "space_group": "P2_1/m", "property": "orbital make-up of the electronic states", "method": {"name": "r²SCAN, with Löwdin's projections of the states", "program": "our DFT code", "known_error": "In our tests on 61 crystals, our DFT code and VASP agreed within 0.05 eV on a centre and 1 point on a share nine times in ten, but another choice of orbitals often changes a share by 10 to 60% of itself, and typically moves a centre by 0.1 eV, or by 0.3 for an early metal's d and 0.7 for a metal's p."}, "notes": ["Our DFT code projects the states on free atoms' orbitals, made orthogonal by Löwdin's method, and our own script averages over energy, so counts and shares are approximate.", "A shell's centre is the mean energy of the middle 80% of its filled states, over all its element's atoms, and its marks are the means around their 10% and 90% points. Its count includes its share of the bonds, so a formally empty shell has one too.", "What a shell has below the lowest energy that is counted, as in the 2s bands of N, O and F, is left out, so its count can be short.", "Energies are from the valence-band top, and states are counted down to −12 eV, or −17 for Cs 5p and As 4s. A shell may have gaps between its marks, so its centre is a mean and needn't be a level. Weight in a distant band can pull a mark far out, and the centre too.", "The shares of the highest filled and the lowest empty state are means over any states that are degenerate with them. Those within 0.3 eV can differ, since a flatter band nearby can outweigh that state.", "The rest of the states lies in shells that aren't named, such as most elements' outer s, or in no orbital, as between the atoms. Most metals' empty p shells aren't projected on, so their neighbours' counts and shares take in part of that weight.", "The empty d shell of Cs isn't projected on, so the other atoms' shares take in part of that weight.", "The d shell of Eu is wide enough to take in part of the neighbours' states, so its weight in the filled states can be too high.", "These states are calculated without spin–orbit coupling, which would split Cs 5p and Eu 4f.", "The remaining notes are on the crystal's structure and ground state.", "r²SCAN puts Eu's filled 4f levels too high, which narrows the gap of a compound of divalent Eu or closes it, and its volume can be 5% too small. It also binds trivalent Eu too weakly, by about 0.6 eV for each Eu atom beyond its usual error, in our test against measurement.", "Beside the open 4f shell of trivalent Ce, Eu or Yb, the gap in r²SCAN usually opens at the 4f levels, and was 4 to 8 times too narrow in our tests on five oxides.", "r²SCAN can choose the wrong magnetic order, or give one to a crystal that really has none."], "caution": "The crystal's structure or ground state is in some doubt; see the notes after the results.", "values": {"filled_shells": {"Cs 5p": {"electrons_per_atom": 5.9, "centre_eV": -6.63, "lower_mark_eV": -7.1, "upper_mark_eV": -5.6}, "Eu 5d": {"electrons_per_atom": 1.2, "centre_eV": -3.17, "lower_mark_eV": -7.1, "upper_mark_eV": -1.2}, "Eu 4f": {"electrons_per_atom": 6.2, "centre_eV": -0.81, "lower_mark_eV": -1.7, "upper_mark_eV": -0.1}, "As 4s": {"electrons_per_atom": 0.5, "centre_eV": -7.95, "lower_mark_eV": -8.2, "upper_mark_eV": -7.3}, "As 4p": {"electrons_per_atom": 1.2, "centre_eV": -4.27, "lower_mark_eV": -5.8, "upper_mark_eV": -2.8}, "O 2p": {"electrons_per_atom": 5.0, "centre_eV": -1.94, "lower_mark_eV": -5.2, "upper_mark_eV": -0.5}}, "shares_within_0.3_eV_of_the_valence_band_top_percent": {"Eu 4f": 49, "O 2p": 49, "the rest": 2}, "shares_within_0.3_eV_of_the_conduction_band_bottom_percent": {"Eu 4f": 84, "O 2p": 14, "the rest": 2}, "shares_of_the_highest_filled_state_percent": {"O 2p": 53, "Eu 4f": 45, "the rest": 2}, "shares_of_the_lowest_empty_state_percent": {"Eu 4f": 88, "O 2p": 9, "the rest": 2}, "other_spins_edge_below_the_valence_band_top_eV": 0.26, "other_spins_edge_above_the_conduction_band_bottom_eV": 3.84, "top_and_bottom_have_opposite_spins": false}, "structure": {"cell": {"a": 8.542, "b": 6.066, "c": 10.515, "beta": 89.64}, "sites": [["Cs", "2e", 0.0041, 0.25, 0.2641], ["Cs", "2e", 0.2443, 0.25, 0.9192], ["Cs", "2e", 0.7443, 0.25, 0.5855], ["Eu", "2e", 0.5118, 0.25, 0.2489], ["As", "2e", 0.2771, 0.25, 0.5799], ["As", "2e", 0.7152, 0.25, 0.9124], ["O", "2e", 0.0836, 0.25, 0.5621], ["O", "2e", 0.3632, 0.25, 0.4332], ["O", "2e", 0.6724, 0.25, 0.0707], ["O", "2e", 0.9084, 0.25, 0.8893], ["O", "4f", 0.3335, 0.0212, 0.6614], ["O", "4f", 0.3625, 0.5209, 0.1562]], "relaxed_in": "r²SCAN", "starting_structure": "a guess, made by putting other elements into another crystal's structure, and relaxing or resizing it with learned potentials"}, "ground_state": {"method": "r²SCAN", "program": "our DFT code", "energy_above_hull_meV_per_atom": 0, "magnetic_order": "ferromagnetic", "kind_of_order_is_decided_in_this_method": false}, "notes_on_the_results": {"notes": ["The highest energy at which Cs 5p holds most of the states is −6.14 eV, and the next band begins 1.20 eV above that.", "The remaining notes are on the crystal's structure and ground state.", "The crystal's relaxation moved far from the starting structure.", "Its Eu has a moment of about 6 μB, which marks it as trivalent, or nearly so. The real trivalent ion has no moment in its ground state, since its orbital moment, which is left out here, cancels its spin. r²SCAN also puts its one empty majority-spin 4f level at or just above the Fermi level, which closes any real gap or makes it far too narrow.", "The magnetic order is undecided, since the lowest states are too close to rank with confidence.", "The gap depends on the order: in r²SCAN and on the same k-points, another state, with opposed spins and no net moment, has a gap that is 0.09 eV wider."]}, "run_times": {"this_property": ["Our DFT code, r²SCAN single point with density of states (28 atoms, 60 k-points, 378-point k-mesh for the density of states, spin-polarised): 6.3 min on 16 vCPUs (Intel Xeon)."]}}